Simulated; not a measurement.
{"formula": "NaLiHg2Cl6", "space_group": "R-3", "property": "refractive index and optical absorption", "method": {"name": "r²SCAN+rVV10 by independent particles, moved to HSE06's gap, without excitons, local fields, phonons or spin–orbit coupling", "program": "dft", "known_error": "In our tests on 54 crystals with direct gaps over 1.2 eV, it missed the refractive index measured below the gap by 3% on average, while Abbe numbers were about a quarter too high, and absorption near the edge was often only half the measured."}, "notes": ["If p, d or f levels of Hg form a band edge, spin–orbit coupling mixes them, which can shrink the spread between polarisations.", "The onsets share the error of HSE06's gap. In our tests on 150 semiconductors to which it gave 1 to 4 eV, HSE06 missed the measured gap by 0.3 eV on average, and was up to about 1 eV too narrow in ionic ones.", "The remaining notes are on the crystal's structure and ground state.", "The gap of a halide in r²SCAN+rVV10 is typically 25 to 35% too narrow, by our tests."], "values": {"refractive_index_at_long_wavelengths": 1.87, "electronic_permittivity": 3.51, "refractive_index_at_589_nm": 1.92, "refractive_index_at_589_nm_by_polarisation": {"across c": 2.0, "along c": 1.76}, "birefringence_at_long_wavelengths": 0.215, "birefringence_at_589_nm": 0.247, "abbe_number": 23, "onset_of_direct_absorption_at_1_per_μm_eV": 4.01, "onset_above_band_gap_eV": 0.01, "onset_of_direct_absorption_at_10_per_μm_eV": 4.4, "direct_absorption_at_589_nm_per_μm": 0, "efficiency_of_an_ideal_solar_cell_0.5_μm_thick_by_direct_absorption_percent": 0.0}, "structure": {"cell": {"a": 6.758, "c": 17.691}, "sites": [["Na", "3a", 0, 0, 0], ["Li", "3b", 0, 0, 0.5], ["Hg", "6c", 0, 0, 0.2504], ["Cl", "18f", 0.0169, 0.37, 0.2483]], "relaxed_in": "r²SCAN+rVV10", "starting_structure": "a calculated one from the Alexandria database"}, "ground_state": {"method": "r²SCAN+rVV10", "program": "dft", "energy_above_hull_meV_per_atom": 30, "magnetic_order": "none"}, "notes_on_the_results": {"notes": ["Every transition is moved up by 0.92 eV, which makes the least direct gap 4.01 eV, as in HSE06. That is also its band gap, to within 0.02 eV.", "The transition across r²SCAN+rVV10's least direct gap, at Γ, is allowed: its Kane energy 2|p|²/m is 3.53 eV, as a mean over polarisations (5.3 across c and 0.00 along c). That is summed over the 2 transitions within about 0.03 eV of the lowest. Another strong transition lies only 0.08 eV higher, and isn't counted.", "Some polarisation reaches 1 per μm at 4.01 eV, and at 4.09 eV all of them do, a spread of 0.08 eV. By axis, it is first reached at 4.01 eV across c and 4.09 eV along c.", "Up to 11 eV, the mean ε₂, smoothed by 0.1 eV, has peaks of 3.9 at 5.2 eV, 2.0 at 7.1 eV, 2.9 at 8.2 eV and 5.8 at 10.3 eV."]}, "run_times": {"this_property": ["HSE06 single point with band energies (10 atoms, 3×3×3 k-mesh, bands at 4 k-points): 18 s on 16 vCPUs (Intel Xeon).", "r²SCAN+rVV10 single point with independent-particle optics (10 atoms, 4×4×4 k-mesh, 91 bands, k·p interpolation between the k-points): 40 s on 4 vCPUs (Intel Xeon).", "r²SCAN+rVV10 single point with independent-particle optics (10 atoms, 4×4×4 k-mesh, 1 k-point for the optics, 20 empty bands): 24 s on 4 vCPUs (Intel Xeon).", "Together these used 9.1 vCPU-minutes."]}}